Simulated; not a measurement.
{"material": "amorphous InGaZnO₄", "defect": "interstitial Au", "method": "These results are calculated by density functional theory, in the hybrid HSE06 unless a key names another functional. The film is modelled by 6 periodic cells, with no surface, which were chosen from 8 for a low energy and a wide gap. First the learned potential PET-MAD-S 1.6 quenched them from the melt at about 60 K/ps, with springs to keep hot anions from pairing. r²SCAN then aged each by keeping whichever of over 100 local disturbances lowered it, and r²SCAN+rVV10 relaxed it to zero stress. Plain r²SCAN then relaxed its atoms once more. Each site is a random hollow of a cell. The film only relaxes about the defect, and isn't melted or annealed with it, so an impurity that was there during growth may be bonded otherwise. The search can move the defect by a bond or more, and to another place at each charge. Our plane-wave PAW DFT code relaxed each charge at fixed volume and spin, first in r²SCAN (500 eV) from distorted starts and from the neighbouring charges' structures, and then in HSE06 (450 eV) from the best of those, at the k-point (¼, ¼, ¼), with Γ too for the band edges. Spin–orbit coupling and zero-point motion are left out. Charged cells have Kumagai and Oba's correction, and vertical levels that of Gake et al., both in our own code, with the film's dielectric constants from perturbation theory in r²SCAN, at Γ in one to three of its cells.", "known_error": "In our tests, mostly on vacancies, H and main-group guests in oxides and nitrides, a site's thermodynamic level in HSE06 moved by 0.05 eV in VASP at the same structures (root mean square), by 0.2 in a cell four times as large, and by 0.2 with 60% more starts, which moved a mean of six sites by 0.1. Most hardly moved, and a few by 1 eV or more. Those starts moved HSE06's vertical levels by 0.4 eV, and formation energies in both HSE06 and r²SCAN by 0.2, apart from two sites in Si₃N₄. Where we compared them, HSE06's gaps of such cells lay from about 1.5 eV under measured ones (SiO₂ and AlN) to about 1 over (Nb₂O₅), so whether a level near an edge is in a real film's gap isn't settled.", "check_against_measurements": "In HSE06, eleven vertical levels in amorphous oxides were 0.9 eV from measured absorption, photoemission and detrapping energies (root mean square), which misses our bar of 0.6, though an absorption also has the attraction that these leave out. The error in a change was 1.2 eV, against 2.1 for predicting none. HSE06's thermodynamic levels in two silicate glasses failed against redox potentials in melts: under 80% of pairs were in order, and changes were worse than predicting none. A melt compensates each charge and these cells don't, and the errors follow the defect's charge, by about 1 eV for each unit.", "definitions": "A level is the Fermi level at which two relaxed charges are equal in energy, whatever barrier lies between them. A vertical level keeps the atoms of its first charge, and has no attraction between electron and hole. Each method's edges are its own highest filled and lowest empty levels of the same cell with nothing added. They can be tail states, and they and the film's own traps can lie on the miscoordinated atoms that a fast quench leaves. U is the level at which a charge gains an electron less that at which it loses one. It is given only at sites where every carrier is on or beside the defect, and the spin on the Au changes in both steps with no bond between anions made or broken, so its mean needn't be the difference of the mean levels. A carrier counts as spread if under about half of it lies in a sphere of 15 atoms' volume. So small a cell can't hold a shallow, hydrogen-like state. A state with no unpaired electron is spin-restricted. Each method has its own state of each charge, which is the lowest that it found, except that one with a spread carrier has to be 0.7 eV lower to count, and one with a carrier trapped elsewhere 0.5 eV. Charges that weren't tried can be lower, as the film itself can trap further carriers. A bond is any contact within 0.45 Å of the covalent radii's sum that no third atom bridges at over 80°. Formation energies have the Fermi level at the method's own valence edge, and exchange atoms with fcc Au. They leave out what the glass itself gained, where undoing the defect shows a gain. If the Au held all the change, its formal valence would be the charge.", "charges_tried": ["+3", "+2", "+1", "0", "−1"], "sites": 6, "levels": [{"charges": "+3/+2", "above_valence_edge_in_hse06_ev": {"mean": 1.55, "standard_deviation": 0.38, "sites": 6}, "below_conduction_edge_in_hse06_ev": {"mean": 1.14, "standard_deviation": 0.42, "sites": 6}, "above_valence_edge_by_site_in_hse06_ev": [1.09, 1.21, 1.94, 1.83, 1.9, 1.34], "above_valence_edge_in_r2scan_ev": {"mean": 0.63, "standard_deviation": 0.35, "sites": 6}}, {"charges": "+2/+1", "above_valence_edge_in_hse06_ev": {"mean": 1.05, "standard_deviation": 0.17, "sites": 6}, "below_conduction_edge_in_hse06_ev": {"mean": 1.64, "standard_deviation": 0.26, "sites": 6}, "above_valence_edge_by_site_in_hse06_ev": [1.15, 1.11, 0.83, 0.87, 1.28, 1.07], "above_valence_edge_in_r2scan_ev": {"mean": 0.25, "standard_deviation": 0.12, "sites": 6}}, {"charges": "+1/0", "above_valence_edge_in_hse06_ev": {"mean": 3.39, "standard_deviation": 0.36, "sites": 5}, "below_conduction_edge_in_hse06_ev": {"mean": -0.69, "standard_deviation": 0.25, "sites": 5}, "above_valence_edge_by_site_in_hse06_ev": [3.55, null, 3.37, 3.52, 2.78, 3.74], "above_valence_edge_in_r2scan_ev": {"mean": 2.36, "standard_deviation": 0.27, "sites": 5}, "notes_on_hse06": ["At 5 of the 6 sites it lies above the conduction edge, so charge 0 is at best metastable.", "At 1 of the 6 sites there is no value, as a carrier is spread over the cell at charge 0."]}, {"charges": "0/−1", "above_valence_edge_in_hse06_ev": {"mean": 2.33, "standard_deviation": 0.16, "sites": 5}, "below_conduction_edge_in_hse06_ev": {"mean": 0.37, "standard_deviation": 0.15, "sites": 5}, "above_valence_edge_by_site_in_hse06_ev": [2.53, null, 2.46, 2.22, 2.16, 2.28], "above_valence_edge_in_r2scan_ev": {"mean": 1.4, "standard_deviation": 0.17, "sites": 5}, "notes_on_hse06": ["At 4 of the 6 sites neither charge is the lowest anywhere in the gap.", "At 1 of the 6 sites there is no value, as a carrier is spread over the cell at charge 0."]}, {"charges": "+3/+1", "above_valence_edge_in_hse06_ev": {"mean": 1.3, "standard_deviation": 0.18, "sites": 6}, "below_conduction_edge_in_hse06_ev": {"mean": 1.39, "standard_deviation": 0.26, "sites": 6}, "above_valence_edge_by_site_in_hse06_ev": [1.12, 1.16, 1.38, 1.35, 1.59, 1.2], "above_valence_edge_in_r2scan_ev": {"mean": 0.44, "standard_deviation": 0.15, "sites": 6}}, {"charges": "+1/−1", "above_valence_edge_in_hse06_ev": {"mean": 2.92, "standard_deviation": 0.25, "sites": 6}, "below_conduction_edge_in_hse06_ev": {"mean": -0.23, "standard_deviation": 0.21, "sites": 6}, "above_valence_edge_by_site_in_hse06_ev": [3.04, 3.21, 2.92, 2.87, 2.47, 3.01], "above_valence_edge_in_r2scan_ev": {"mean": 1.93, "standard_deviation": 0.2, "sites": 6}, "notes_on_hse06": ["At 5 of the 6 sites it lies above the conduction edge, so charge −1 is at best metastable."]}], "vertical_levels": [{"from_charge": "+3", "to_charge": "+2", "above_valence_edge_in_hse06_ev": {"mean": 2.67, "standard_deviation": 0.05, "sites": 2}, "below_conduction_edge_in_hse06_ev": {"mean": 0.03, "standard_deviation": 0.06, "sites": 2}, "above_valence_edge_by_site_in_hse06_ev": [2.7, 2.63, null, null, null, null], "notes_on_hse06": ["At 1 of the 6 sites it lies within the conduction band.", "At 4 of the 6 sites there is no value, as a carrier lay away from the defect, the orbital nearest the gap wasn't the defect's, the changed state wasn't found on it, or a calculation failed. The mean leaves such sites out."]}, {"from_charge": "+2", "to_charge": "+3", "above_valence_edge_in_hse06_ev": {"mean": -0.23, "standard_deviation": 0.36, "sites": 6}, "below_conduction_edge_in_hse06_ev": {"mean": 2.92, "standard_deviation": 0.46, "sites": 6}, "above_valence_edge_by_site_in_hse06_ev": [-0.34, -0.28, -0.27, -0.54, 0.48, -0.42], "notes_on_hse06": ["At 5 of the 6 sites it lies within the valence band."]}, {"from_charge": "+2", "to_charge": "+1", "above_valence_edge_in_hse06_ev": {"mean": 2.4, "standard_deviation": 0.25, "sites": 5}, "below_conduction_edge_in_hse06_ev": {"mean": 0.32, "standard_deviation": 0.29, "sites": 5}, "above_valence_edge_by_site_in_hse06_ev": [2.28, 2.45, 2.61, 2.03, null, 2.64], "notes_on_hse06": ["At 1 of the 6 sites there is no value, as a carrier lay away from the defect, the orbital nearest the gap wasn't the defect's, the changed state wasn't found on it, or a calculation failed. The mean leaves such sites out."]}, {"from_charge": "+1", "to_charge": "+2", "above_valence_edge_in_hse06_ev": {"mean": -0.15, "standard_deviation": 0.11, "sites": 2}, "below_conduction_edge_in_hse06_ev": {"mean": 2.8, "standard_deviation": 0.09, "sites": 2}, "above_valence_edge_by_site_in_hse06_ev": [null, null, null, -0.07, -0.23, null], "notes_on_hse06": ["At 4 of the 6 sites there is no value, as a carrier lay away from the defect, the orbital nearest the gap wasn't the defect's, the changed state wasn't found on it, or a calculation failed. The mean leaves such sites out.", "At 2 of the 6 sites it lies within the valence band."]}, {"from_charge": "0", "to_charge": "+1", "above_valence_edge_in_hse06_ev": {"mean": 1.65, "standard_deviation": 0.24, "sites": 5}, "below_conduction_edge_in_hse06_ev": {"mean": 1.06, "standard_deviation": 0.23, "sites": 5}, "above_valence_edge_by_site_in_hse06_ev": [1.85, null, 1.9, 1.38, 1.43, 1.67], "notes_on_hse06": ["At 1 of the 6 sites there is no value, as a carrier lay away from the defect, the orbital nearest the gap wasn't the defect's, the changed state wasn't found on it, or a calculation failed. The mean leaves such sites out."]}, {"from_charge": "0", "to_charge": "−1", "above_valence_edge_in_hse06_ev": {"mean": 3.07, "standard_deviation": 0.21, "sites": 3}, "below_conduction_edge_in_hse06_ev": {"mean": -0.38, "standard_deviation": 0.18, "sites": 3}, "above_valence_edge_by_site_in_hse06_ev": [null, null, null, 2.97, 2.93, 3.31], "notes_on_hse06": ["At 3 of the 6 sites there is no value, as a carrier lay away from the defect, the orbital nearest the gap wasn't the defect's, the changed state wasn't found on it, or a calculation failed. The mean leaves such sites out.", "At 3 of the 6 sites it lies within the conduction band."]}, {"from_charge": "−1", "to_charge": "0", "above_valence_edge_in_hse06_ev": {"mean": 1.39, "standard_deviation": 0.17, "sites": 6}, "below_conduction_edge_in_hse06_ev": {"mean": 1.3, "standard_deviation": 0.18, "sites": 6}, "above_valence_edge_by_site_in_hse06_ev": [1.67, 1.2, 1.5, 1.25, 1.37, 1.36]}], "u_by_charge_in_hse06_ev": {"+2": {"mean": -0.5, "standard_deviation": 0.47, "sites": 6}, "+1": {"mean": 2.35, "standard_deviation": 0.49, "sites": 5}, "0": {"mean": -1.06, "standard_deviation": 0.33, "sites": 5}}, "states_in_hse06": [{"charge": "+3", "sites_by_where_its_carriers_lie": {"on or beside the defect": 6}, "sites_where_it_is_the_lowest_of_the_charges_tried_somewhere_in_the_gap": 6, "sites_by_unpaired_electrons": {"0": 6}, "bonds_of_the_added_Au": {"O": {"mean_number": 4.0, "mean_length_angstrom": 2.0}}, "formation_energy_in_r2scan_ev": {"mean": -0.38, "standard_deviation": 0.89, "sites": 6}}, {"charge": "+2", "sites_by_where_its_carriers_lie": {"on or beside the defect": 6}, "sites_where_it_is_the_lowest_of_the_charges_tried_somewhere_in_the_gap": 1, "sites_by_unpaired_electrons": {"1": 6}, "sites_by_element_with_most_spin": {"Au": 6}, "spin_on_the_added_Au_where_the_state_has_unpaired_electrons": {"mean": 0.47, "standard_deviation": 0.01, "sites": 6}, "bonds_of_the_added_Au": {"O": {"mean_number": 3.3, "mean_length_angstrom": 2.12}, "In": {"mean_number": 0.2, "mean_length_angstrom": 2.95}, "Zn": {"mean_number": 0.2, "mean_length_angstrom": 2.62}}, "formation_energy_in_r2scan_ev": {"mean": 0.25, "standard_deviation": 0.84, "sites": 6}}, {"charge": "+1", "sites_by_where_its_carriers_lie": {"on or beside the defect": 6}, "sites_where_it_is_the_lowest_of_the_charges_tried_somewhere_in_the_gap": 6, "sites_by_unpaired_electrons": {"0": 6}, "bonds_of_the_added_Au": {"O": {"mean_number": 2.0, "mean_length_angstrom": 2.01}, "Zn": {"mean_number": 0.8, "mean_length_angstrom": 2.69}, "In": {"mean_number": 0.8, "mean_length_angstrom": 2.79}, "Ga": {"mean_number": 0.2, "mean_length_angstrom": 2.42}}, "formation_energy_in_r2scan_ev": {"mean": 0.5, "standard_deviation": 0.88, "sites": 6}}, {"charge": "0", "sites_by_where_its_carriers_lie": {"on or beside the defect": 5, "some spread over the cell": 1}, "sites_where_it_is_the_lowest_of_the_charges_tried_somewhere_in_the_gap": 0, "sites_by_unpaired_electrons": {"1": 5}, "sites_by_element_with_most_spin": {"Au": 5}, "spin_on_the_added_Au_where_the_state_has_unpaired_electrons": {"mean": 0.31, "standard_deviation": 0.04, "sites": 5}, "bonds_of_the_added_Au": {"Zn": {"mean_number": 1.6, "mean_length_angstrom": 2.71}, "In": {"mean_number": 1.2, "mean_length_angstrom": 2.82}, "O": {"mean_number": 1.0, "mean_length_angstrom": 2.34}, "Ga": {"mean_number": 0.4, "mean_length_angstrom": 2.62}}, "formation_energy_in_r2scan_ev": {"mean": 2.69, "standard_deviation": 0.64, "sites": 5}}, {"charge": "−1", "sites_by_where_its_carriers_lie": {"on or beside the defect": 6}, "sites_where_it_is_the_lowest_of_the_charges_tried_somewhere_in_the_gap": 1, "sites_by_unpaired_electrons": {"0": 6}, "bonds_of_the_added_Au": {"In": {"mean_number": 2.0, "mean_length_angstrom": 2.8}, "Zn": {"mean_number": 1.7, "mean_length_angstrom": 2.68}, "Ga": {"mean_number": 0.8, "mean_length_angstrom": 2.64}, "O": {"mean_number": 0.3, "mean_length_angstrom": 2.37}}, "formation_energy_in_r2scan_ev": {"mean": 4.36, "standard_deviation": 0.9, "sites": 6}}], "film": {"cells": 6, "atoms_in_a_cell": {"Ga": 15, "In": 15, "O": 60, "Zn": 15}, "atoms_of_all_its_cells_by_number_of_bonds_in_r2scan": {"Ga": {"4": 48, "5": 37, "6": 5}, "In": {"5": 43, "6": 47}, "O": {"2": 1, "3": 147, "4": 210, "5": 2}, "Zn": {"3": 1, "4": 60, "5": 28, "6": 1}}, "density_in_r2scan_rvv10_g_per_cm3": 6.09, "static_dielectric_constant_in_r2scan": 12.78, "electronic_dielectric_constant_in_r2scan": 4.14, "gap_in_hse06_ev": 2.69, "gap_in_r2scan_ev": 1.5, "cells_found_to_trap_one_hole_stably_with_nothing_added_in_hse06": "6 of 6", "level_of_that_hole_above_valence_edge_in_hse06_ev": {"mean": 0.62, "standard_deviation": 0.11, "sites": 6}, "cells_found_to_trap_one_electron_stably_with_nothing_added_in_hse06": "0 of 6"}, "run_times": ["a batch of r²SCAN relaxations in our DFT code, 196 runs (105 to 106 atoms): 16 to 895 s each on 16 vCPUs (AMD EPYC, Intel Xeon).", "a batch of r²SCAN single points in our DFT code, 6 runs (105 atoms): 10 to 14 s each on 16 vCPUs (AMD EPYC).", "a batch of HSE06 relaxations in our DFT code, 47 runs (105 to 106 atoms): 80 to 1,384 s each on 16 vCPUs (AMD EPYC).", "a batch of HSE06 single points in our DFT code, 12 runs (105 to 106 atoms): 35 to 895 s each on 16 vCPUs (AMD EPYC)."]}